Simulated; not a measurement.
{"material": "amorphous Zr₅₁Pb₄₉ oxide", "nominal_atomic_percent": {"O": 60.16, "Pb": 19.52, "Zr": 20.32}, "how_its_cells_were_made": "The learned potential PET-MAD-S 1.6 cooled 6 melts of about 98 atoms (starting temperature 3900 to 4400 K) at 87 to 96 K/ps, with its pressure corrected to DFT's, to 45% of their starting temperature, and then to 300 K in a few ps. VASP, in r²SCAN+rVV10 without spin, then relaxed each glass's atoms and volume at 0 K. Springs kept the hot anions from pairing. So fast a quench leaves more disorder than a real glass has, and the composition may really crystallise or unmix.", "cells": 6, "density": {"method": "The volume that VASP's r²SCAN+rVV10 gave after the learned potential's quench.", "known_error": "It was 4% from the measured density (root mean square) in 45 oxide glasses and dense films.", "g_per_cm3": 6.69}, "thermal_conductivity": {"method": "Calculated by the harmonic theory of Allen and Feldman, in r²SCAN+rVV10 without spin, by our plane-wave PAW DFT code. That relaxed each cell's atoms again at its volume, to 0.003 eV/Å, and found its force constants by perturbation theory, at 500 eV and Γ. They were interpolated to 4×4×4 wavevectors, with the long-ranged forces of the Born charges. A mode's diffusivity sums its couplings to the others by the heat flux, and we gave that sum's delta function a Gaussian's standard deviation of 0.89 to 0.93 meV, which is four spacings of the lower half of the modes. The modes have Bose–Einstein statistics, and the structure is frozen at every temperature. Anharmonicity, the long free paths of sound waves, any electrons' heat and a film's interfaces are left out.", "known_error": "It usually reads low, and it failed its check on films. For about 55 bulk oxide glasses at room temperature, it gave a median 0.8 of the measured value, and 0.65 to 1.1 for eight in ten. About a quarter of those were measured as diffusivities, which we multiplied by our own heat capacities. For 19 oxide and nitride films the median was 0.8 too, but that range was 0.5 to 1.6, and it predicted the changes between one laboratory's films no better than assuming none. In–Zn and In–Ga–Zn oxides read 0.45 to 0.75, and no oxide of Hf or Zr could be checked. Other temperatures are nearly unchecked, and the cold values can be much lower still, as Si₃N₄'s was at 100 K.", "numerical_tests": "In tests on three to fourteen oxide cells each, other k-points, a higher cutoff or HSE06 moved the value at 300 K by under 2%. Twice the atoms moved Al₂O₃'s by 2%, and SiO₂'s by −1 ± 8%. VASP's force constants, with our own sum, agreed within 3% in two cells.", "cautions": ["Some of these results are doubtful; see the notes after them."], "at_300_k_w_per_m_k": 0.522, "its_standard_error_over_the_cells": 0.02, "by_cell_at_300_k_w_per_m_k": {"1": 0.499, "2": 0.585, "3": 0.543, "4": 0.52, "5": 0.483, "6": 0.503}, "thermal_diffusivity_at_300_k_mm2_per_s": 0.263, "by_temperature_w_per_m_k": {"100 K": 0.262, "150 K": 0.363, "200 K": 0.436, "250 K": 0.487, "300 K": 0.522, "400 K": 0.564, "500 K": 0.587, "600 K": 0.6}, "notes_on_the_results": {"cautions": ["In cells 1, 2 and 4, some interpolated modes away from Γ are imaginary, and are left out."]}}, "minimum_thermal_conductivity": {"method": "Cahill and Pohl's formula, for comparison, with the speeds of sound from Voigt's averages of VASP's r²SCAN+rVV10 elastic constants. For those a learned potential proposed how the ions follow a strain.", "known_error": "For about 75 oxides and nitrides, the value at 300 K was a median 1.0 times the measured one, and 0.7 to 1.6 for eight in ten. Such cells' Young's moduli average about a fifth under the measured ones, so the speeds are probably a tenth low.", "longitudinal_and_transverse_speeds_km_per_s": [3.23, 1.8], "at_300_k_w_per_m_k": 0.55, "at_high_temperature_w_per_m_k": 0.58}, "thermodynamics": {"method": "Our harmonic sums over the same r²SCAN+rVV10 modes of our DFT code, at constant volume.", "known_error": "They weren't checked against measurements. They leave out anharmonicity, expansion, the glass transition and the configurational entropy.", "heat_capacity_j_per_g_k": {"100 K": 0.148, "150 K": 0.205, "200 K": 0.247, "250 K": 0.276, "300 K": 0.296, "400 K": 0.321, "500 K": 0.335, "600 K": 0.343}, "vibrational_entropy_at_300_k_j_per_k_and_mole_of_atoms": 25.8, "zero_point_energy_mev_per_atom": 55.6}, "vibrations": {"method": "Our sums over the same harmonic r²SCAN+rVV10 modes and Allen–Feldman diffusivities of our DFT code, with the cells pooled. A participation ratio is 1 where all atoms share a mode's energy equally.", "known_error": "They weren't checked against measurements. In four cells of various glasses, VASP's wavenumbers agreed within about 5 cm⁻¹ (root mean square). So small a cell describes the lowest band poorly, and overstates a localised mode's participation ratio.", "columns": ["per cent of the modes", "their mean diffusivity in mm²/s", "per cent of the conductivity at 300 K", "their mean participation ratio at Γ", "per cent of the infrared intensity at Γ, by the Born charges of every cell"], "by_wavenumber_per_cm": {"0 to 50": [6.5, 0.357, 10.8, 0.14, 0.4], "50 to 100": [13.2, 0.222, 13.5, 0.19, 1.5], "100 to 150": [8.9, 0.239, 9.7, 0.32, 2.5], "150 to 200": [8.8, 0.275, 10.6, 0.35, 3.9], "200 to 250": [8.7, 0.257, 9.4, 0.35, 6.4], "250 to 300": [8.1, 0.267, 8.7, 0.36, 11.3], "300 to 350": [7.5, 0.274, 7.8, 0.34, 16.0], "350 to 400": [7.4, 0.273, 7.2, 0.32, 12.3], "400 to 450": [6.9, 0.279, 6.4, 0.3, 14.4], "450 to 500": [6.5, 0.273, 5.5, 0.29, 11.7], "500 to 550": [5.7, 0.281, 4.5, 0.26, 8.6], "550 to 600": [3.8, 0.293, 2.9, 0.24, 4.9], "600 to 650": [2.3, 0.28, 1.5, 0.21, 2.5], "650 to 700": [3.0, 0.168, 1.1, 0.19, 1.6], "700 to 750": [1.8, 0.099, 0.3, 0.11, 1.4], "750 to 800": [0.8, 0.04, 0.1, 0.05, 0.4], "800 to 850": [0.1, 0.011, 0.0, 0.03, 0.1]}}, "dielectric_response": {"method": "Perturbation theory in r²SCAN+rVV10 by our DFT code, on a shifted 2×2×2 mesh, with the ions' part from the harmonic modes at Γ. One soft mode can dominate that part in a cell, so these are medians over every cell.", "known_error": "These weren't themselves checked against measurements. In 356 oxide cells both constants were a median 2% above those of a method in VASP, whose static constant erred by about 25% against measured oxides. That one was 1.6 to 1.8 times too high for five of nine films with much La or Zr, and only 0.4 to 0.6 of the four highest measured constants, those of Nb₂O₅, SrTa₂O₆, LaLuO₃ and a bismuth borate.", "electronic_dielectric_constant": 4.63, "static_dielectric_constant": 22.1, "mean_born_charges_e": {"O": -2.61, "Pb": 2.89, "Zr": 4.99}}, "run_times": ["r²SCAN+rVV10 relaxation, perturbation theory with a field and Allen–Feldman sums in our DFT code, 6 runs (98 to 100 atoms): 675 to 1,061 s each on 16 vCPUs (AMD EPYC)."]}